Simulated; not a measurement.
{"formula": "Sc5BSe4", "space_group": "I4/m", "property": "surface energy and work function", "of": {"face": "(0 0 1)", "termination": "Sc5BSe4, with Sc5BSe4 at 2.67 Å beneath it as cut"}, "method": {"name": "r²SCAN on a slab", "program": "dft", "known_error": "In our r²SCAN tests, work functions were 0.2 eV too low on average and up to 0.7 (37 faces of 16 crystals), and five elements' mean surface energies within 21% of measurement; compounds' are untested."}, "notes": ["The surface stress is rough: in our test on one face of a metal, it went from 0.8 to 1.9 N/m with the mesh and the thickness.", "The cut breaks 11.0 Sc–Sc (3.57 Å), 11.0 Sc–Se (2.70 Å) and 2.7 Sc–B (2.67 Å) bonds per nm², for the two new faces together.", "The slab is bare and stoichiometric. A learned potential (PET-OMat) chose its cut and starting positions, from which r²SCAN relaxed it. A reconstruction may have been missed, and no other thickness was tried."], "structure": {"cell": {"a": 8.534, "c": 5.348}, "sites": [["Sc", "2a", 0, 0, 0], ["Sc", "8h", 0.2375, 0.4103, 0], ["B", "2b", 0, 0, 0.5], ["Se", "8h", 0.0937, 0.696, 0]], "relaxed_in": "r²SCAN", "starting_structure": "a calculated one from the Alexandria database", "slab": {"atoms": 40, "thickness_A": 10.7, "surface_cell": {"a": 8.53, "b": 8.53, "gamma": 90.0}}}, "values": {"surface_energy_J_per_m2": 0.6, "work_function_eV": 3.15, "tensile_surface_stress_averaged_over_directions_N_per_m": 1.8, "outer_atoms_move_out_from_slab_middle_A": {"Sc": {"least": -0.34, "greatest": -0.15}, "B": -0.23, "Se": 0.2}}, "ground_state": {"method": "r²SCAN", "program": "dft", "energy_above_hull_meV_per_atom": 26, "magnetic_order": "none"}, "run_times": {"this_property": ["The learned potential PET-OMat, first guess at the structure, which DFT may not use (10 atoms): 8 s on 4 vCPUs (AMD EPYC).", "The learned potential PET-OMat, screening and relaxations of candidate slabs, 3 runs (at most 112 atoms): from 31 s (1 face) to 3.1 min (14 faces) on 16 vCPUs, summing to 4.5 min.", "r²SCAN relaxation in a fixed cell, 4 runs (cell with vacuum): from 29 s (30 atoms, 49 k-points, 4 steps) to 1.8 min (60 atoms, 18 k-points, 5 steps) on 16 vCPUs, summing to 3.8 min.", "r²SCAN single point, 8 runs: from 24 s (10 atoms, 11×11×11 k-mesh) to 2.5 min (60 atoms, 45 k-points, cell with vacuum) on 16 vCPUs, summing to 7.2 min.", "Together these used 4.2 vCPU-hours.", "These runs were for 4 cuts of its faces together."]}}